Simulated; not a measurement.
{"formula": "VRe2O9", "space_group": "Cmc2_1", "property": "dielectric response", "method": {"name": "r²SCAN+U+rVV10 (U = 1 eV on V) finite displacements for the vibrations and the Born charges, by forces and Berry phases, and HSE06 perturbation theory for the electronic permittivity, at 0 K, in its magnetic order and averaged over that order's domains", "program": "dft", "known_error": "In our tests of this method on magnetic insulators in which HSE06 gave a value, most of them with a U, the electronic permittivity was typically 5% from the measured one (12 crystals, whose mean errors reached 10%), and the static one typically 7% (15, many measured at room temperature, whose mean errors reached 21%), but no tested crystal was made of layers or chains."}, "notes": ["Perturbation theory here doesn't take r²SCAN with spin, so the electronic permittivity is HSE06's, on the same structure.", "The indices and the reflectance, at normal incidence, hold well below the gap and above the vibrations, and the polarisability is by Clausius and Mossotti's relation. A single permittivity is a mean over directions, and the single index and the reflectance follow from the mean electronic permittivity. The principal indices are listed lowest first, and the birefringence is their spread.", "Tensors have x along a and y in the plane of a and b, and a Born tensor is that of the atom at its site's listed position, with a row for each direction of the field. An element's sites are numbered in the structure's order.", "The listed frequencies are harmonic, at Γ and transverse, with each degenerate set given once. Stability away from Γ wasn't calculated.", "The static permittivity is for a cell that keeps its shape, so it leaves out any part from a piezoelectric strain.", "The values leave out spin–orbit coupling.", "The remaining notes are on the crystal's structure and ground state.", "r²SCAN+U+rVV10 can choose the wrong magnetic order, or give one to a crystal that really has none.", "A U can give moments to a compound with one d electron that really has none, as it does the metal SrVO₃, and VO₂, whose ions really pair."], "structure": {"cell": {"a": 5.675, "b": 14.418, "c": 8.733}, "sites": [["V", "4a", 0, 0.1153, 0], ["Re", "4a", 0, 0.2265, 0.4144], ["Re", "4a", 0, 0.4728, 0.0937], ["O", "4a", 0, 0.0623, 0.8434], ["O", "4a", 0, 0.1312, 0.5286], ["O", "4a", 0, 0.1901, 0.2268], ["O", "4a", 0, 0.3939, 0.2402], ["O", "4a", 0, 0.4158, 0.9227], ["O", "8b", 0.2491, 0.4563, 0.6063], ["O", "8b", 0.2446, 0.2119, 0.9583]], "relaxed_in": "r²SCAN+U+rVV10 (U = 1 eV on V)", "starting_structure": "a measured one from the Crystallography Open Database"}, "values": {"static_permittivity": 5.77, "electronic_permittivity": 3.33, "ionic_permittivity": 2.44, "refractive_index": 1.82, "principal_refractive_indices": [1.768, 1.811, 1.889], "birefringence": 0.121, "reflectance_below_the_gap": 0.085, "electronic_polarisability_Å3_per_formula_unit": 18.6, "static_permittivity_tensor": [[6.71, 0, 0], [0, 5.34, 0], [0, 0, 5.25]], "electronic_permittivity_tensor": [[3.57, 0, 0], [0, 3.28, 0], [0, 0, 3.13]], "born_charges_e": [{"site": "V", "mean": 4.38, "tensor": [[5.21, 0, 0], [0, 4.06, 0.03], [0, 0.35, 3.86]]}, {"site": "Re1", "mean": 4.17, "tensor": [[4.29, 0, 0], [0, 4.29, 0.1], [0, -0.34, 3.94]]}, {"site": "Re2", "mean": 3.99, "tensor": [[4.48, 0, 0], [0, 3.77, 0.04], [0, -0.08, 3.71]]}, {"site": "O1", "mean": -1.18, "tensor": [[-0.99, 0, 0], [0, -1.0, -0.34], [0, -0.48, -1.55]]}, {"site": "O2", "mean": -1.0, "tensor": [[-0.54, 0, 0], [0, -1.63, 0.95], [0, 0.84, -0.84]]}, {"site": "O3", "mean": -1.56, "tensor": [[-0.56, 0, 0], [0, -1.05, -1.26], [0, -0.84, -3.06]]}, {"site": "O4", "mean": -1.23, "tensor": [[-0.44, 0, 0], [0, -1.48, 1.18], [0, 1.09, -1.78]]}, {"site": "O5", "mean": -0.97, "tensor": [[-0.47, 0, 0], [0, -0.84, -0.78], [0, -0.6, -1.6]]}, {"site": "O6", "mean": -1.66, "tensor": [[-2.78, 1.64, 0.26], [1.34, -1.55, -0.19], [0.28, -0.1, -0.66]]}, {"site": "O7", "mean": -1.63, "tensor": [[-2.71, -1.49, 0.6], [-1.21, -1.51, 0.28], [0.69, 0.3, -0.69]]}], "infrared_active_frequencies_cm-1": [30, 49, 53, 55, 75, 82, 94, 99, 111, 114, 122, 136, 144, 155, 188, 191, 192, 205, 212, 245, 271, 273, 300, 308, 318, 327, 332, 337, 339, 342, 348, 351, 354, 361, 369, 375, 379, 393, 395, 889, 911, 923, 925, 934, 959, 968, 979, 982, 998, 1023, 1027, 1038, 1042, 1072, 1081], "permittivity_that_each_adds": [0.02, 0.11, 0.01, 0.0, 0.0, 0.04, 0.02, 0.0, 0.17, 0.04, 0.0, 0.0, 0.01, 0.01, 0.01, 0.05, 0.0, 0.05, 0.01, 0.02, 0.02, 0.1, 0.4, 0.17, 0.02, 0.14, 0.0, 0.0, 0.04, 0.0, 0.0, 0.01, 0.0, 0.05, 0.03, 0.03, 0.06, 0.08, 0.03, 0.17, 0.13, 0.07, 0.16, 0.01, 0.07, 0.0, 0.02, 0.01, 0.01, 0.0, 0.0, 0.0, 0.0, 0.01, 0.0], "other_optical_frequencies_cm-1": [46, 64, 101, 145, 162, 202, 226, 297, 313, 322, 359, 391, 890, 907], "highest_polar_longitudinal_frequency_cm-1": 1084}, "ground_state": {"method": "r²SCAN+U+rVV10", "program": "dft", "energy_above_hull_meV_per_atom": 0, "magnetic_order": "antiferromagnetic"}, "notes_on_the_results": {"notes": ["Light that passes straight through the layers has indices of 1.768 and 1.889, which differ by 0.121.", "For a field straight across the layers the static permittivity is 5.34. Of the 2.44 that the ions add to the mean permittivity, 0.40 comes from the vibration at 300 cm⁻¹ (kinetic energy 62% O and 35% V). The lowest vibration that adds 0.1 or more is at 49 cm⁻¹ (64% Re and 28% O), and adds 0.11. The polar vibrations' mean frequency, weighted by what each adds and taken over inverse squares, is 163 cm⁻¹. That leaves out those under 49 cm⁻¹, which together add only 0.02.", "The lowest optical vibration's kinetic energy is 61% Re and 38% O, and the highest one's 79% O and 19% V.", "For comparison, the crystal was relaxed again and calculated wholly in PBEsol, with a U of 2.4 eV on V, without dispersion forces. Its volume there is 5.1% larger. Its gap on the k-mesh is then 2.06 eV. That gives a mean electronic permittivity of 3.64 and a static one of 6.07, with the lowest vibration at 27 cm⁻¹. That relaxation, and any run in PBEsol with phonons or Berry phases, count in this record's times, but not in its values."]}, "run_times": {"this_property": ["r²SCAN+U+rVV10 finite-difference Γ-point phonons with their ground state (48 atoms, 24 k-points, spin-polarised): 83 min on 16 vCPUs (AMD EPYC).", "r²SCAN+U+rVV10 single point with Berry-phase polarisation, 73 runs (48 atoms, 48 k-points, spin-polarised): 93 s to 2.6 min each on 16 vCPUs, summing to 2.4 h.", "HSE06 single point (48 atoms, 6 k-points, spin-polarised): 13 min on 16 vCPUs (AMD EPYC).", "HSE06 DFPT permittivity and Born charges with their ground state (48 atoms, 6 k-points, further k-points of its own for the field's response, spin-polarised): 43 min on 32 vCPUs (Intel Xeon).", "PBEsol+U single point, 2 runs (48 atoms, 18 k-points, spin-polarised): 27 to 29 s each on 16 vCPUs (AMD EPYC).", "PBEsol+U search for the lowest filling of the orbitals (48 atoms, 4 k-points, spin-polarised, light settings): 38 s on 4 vCPUs (AMD EPYC).", "PBEsol+U relaxation, 2 runs (48 atoms, spin-polarised): 74 s (60 k-points, 2 steps) and 80 s (18 k-points, 8 steps) on 16 vCPUs (AMD EPYC).", "PBEsol+U single point with band energies, 2 runs (48 atoms, 60 k-points, spin-polarised): 2.2 min (bands at 31 k-points) and 3.2 min (bands at 63 k-points) on 16 vCPUs (AMD EPYC).", "PBEsol+U DFPT Γ-point phonons, permittivity and Born charges with their ground state (48 atoms, 24 k-points, further k-points of its own for the field's response, spin-polarised): 30 min on 16 vCPUs (AMD EPYC).", "Together these used 98 vCPU-hours."]}}